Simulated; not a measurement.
{"material": "amorphous Ga₅₂Ge₂₈W₂₀ oxide", "nominal_atomic_percent": {"Ga": 17.69, "Ge": 9.52, "O": 65.99, "W": 6.8}, "how_its_cells_were_made": "The learned potential PET-MAD-S 1.6 cooled 6 melts of about 102 atoms (starting temperature 3200 to 3800 K) at 70 to 83 K/ps, with its pressure corrected to DFT's, to 45% of their starting temperature, and then to 300 K in a few ps. VASP, in r²SCAN+rVV10 without spin, then relaxed each glass's atoms and volume at 0 K. Springs kept the hot anions from pairing. So fast a quench leaves more disorder than a real glass has, and the composition may really crystallise or unmix.", "cell": "Number 4 of 6. One cell's values scatter about the glass's.", "atoms_in_the_cell": {"Ga": 18, "Ge": 10, "O": 68, "W": 7}, "structure": {"method": "A learned potential's quench, last relaxed in r²SCAN+rVV10 by our DFT code.", "cubic_cell_side_angstrom": 11.36, "positions_angstrom": {"Ga": [[7.89, 4.93, 3.06], [9.53, 7.18, 7.12], [3.21, 6.0, 9.98], [0.39, 5.32, 7.72], [6.38, 9.22, 11.17], [10.58, 4.93, 4.76], [3.56, 8.67, 3.87], [8.67, 10.39, 1.56], [11.11, 10.82, 7.39], [8.24, 3.18, 5.81], [10.88, 1.47, 5.24], [10.11, 2.47, 8.31], [8.39, 1.52, 3.13], [9.95, 4.42, 1.02], [1.23, 11.25, 2.74], [1.04, 3.12, 3.43], [5.48, 1.59, 7.25], [3.45, 4.46, 1.41]], "Ge": [[1.1, 6.86, 3.26], [2.66, 8.22, 0.91], [5.77, 1.37, 4.54], [7.71, 7.04, 9.71], [10.69, 6.91, 10.31], [10.76, 1.93, 0.74], [5.86, 2.86, 1.96], [4.81, 6.13, 3.75], [3.36, 1.46, 1.38], [0.97, 4.18, 10.32]], "O": [[2.54, 2.92, 1.98], [4.58, 5.39, 8.95], [6.58, 5.07, 6.91], [1.86, 4.96, 6.63], [4.85, 0.59, 5.77], [6.89, 0.55, 3.5], [6.54, 2.49, 5.74], [9.42, 10.31, 7.95], [4.97, 2.54, 3.45], [9.32, 1.19, 9.44], [7.09, 0.46, 7.62], [1.31, 7.23, 1.55], [5.15, 4.0, 0.88], [3.37, 7.54, 10.86], [0.39, 0.39, 0.9], [0.63, 5.16, 3.49], [9.04, 9.68, 3.29], [4.09, 3.06, 7.08], [3.29, 1.31, 10.98], [2.23, 7.47, 4.39], [6.28, 7.54, 10.51], [2.6, 3.11, 4.59], [7.62, 9.85, 9.86], [5.21, 1.37, 1.12], [2.58, 4.66, 11.17], [0.44, 9.7, 3.17], [4.85, 10.21, 10.74], [4.57, 0.76, 8.7], [8.73, 4.62, 4.66], [3.81, 8.71, 2.06], [2.93, 10.15, 4.71], [9.48, 2.95, 0.04], [7.04, 9.79, 1.33], [3.92, 9.78, 7.52], [0.32, 10.9, 9.46], [9.93, 9.95, 0.24], [1.1, 9.64, 7.07], [0.0, 3.78, 8.76], [11.34, 3.3, 5.07], [6.15, 2.85, 8.61], [9.1, 1.82, 4.78], [4.38, 5.25, 5.27], [2.33, 0.77, 6.87], [10.7, 6.73, 8.57], [9.33, 0.77, 1.78], [9.07, 7.23, 10.82], [2.96, 0.13, 2.35], [1.91, 9.79, 0.43], [3.47, 5.74, 2.67], [9.12, 5.63, 1.99], [1.58, 5.57, 9.2], [7.46, 5.25, 9.65], [0.75, 2.6, 11.02], [9.65, 8.47, 5.84], [8.88, 3.44, 7.44], [10.6, 5.85, 6.34], [6.74, 0.86, 10.34], [7.57, 3.09, 2.37], [10.94, 1.28, 7.12], [0.33, 8.3, 10.54], [10.99, 3.13, 2.09], [10.73, 10.8, 5.34], [8.02, 7.45, 8.05], [5.07, 7.73, 4.3], [11.12, 5.37, 11.14], [0.66, 1.27, 3.75], [6.16, 5.28, 3.13], [10.87, 7.46, 3.84]], "W": [[4.98, 0.59, 10.4], [10.39, 9.25, 4.34], [3.21, 4.06, 5.92], [2.69, 10.46, 6.52], [6.17, 4.61, 8.51], [0.27, 10.13, 11.02], [8.18, 11.25, 8.89]]}}, "density": {"method": "The volume that VASP's r²SCAN+rVV10 gave after the learned potential's quench.", "known_error": "It was 4% from the measured density (root mean square) in 45 oxide glasses and dense films.", "g_per_cm3": 4.93}, "thermal_conductivity": {"method": "Calculated by the harmonic theory of Allen and Feldman, in r²SCAN+rVV10 without spin, by our plane-wave PAW DFT code. That relaxed the cell's atoms again at its volume, to 0.003 eV/Å, and found its force constants by perturbation theory, at 500 eV and Γ. They were interpolated to 4×4×4 wavevectors, with the long-ranged forces of the Born charges. A mode's diffusivity sums its couplings to the others by the heat flux, and we gave that sum's delta function a Gaussian's standard deviation of 1 meV, which is four spacings of the lower half of the modes. The modes have Bose–Einstein statistics, and the structure is frozen at every temperature. Anharmonicity, the long free paths of sound waves, any electrons' heat and a film's interfaces are left out.", "known_error": "It usually reads low, and it failed its check on films. For about 55 bulk oxide glasses at room temperature, it gave a median 0.8 of the measured value, and 0.65 to 1.1 for eight in ten. About a quarter of those were measured as diffusivities, which we multiplied by our own heat capacities. For 19 oxide and nitride films the median was 0.8 too, but that range was 0.5 to 1.6, and it predicted the changes between one laboratory's films no better than assuming none. In–Zn and In–Ga–Zn oxides read 0.45 to 0.75, and no oxide of Hf or Zr could be checked. Other temperatures are nearly unchecked, and the cold values can be much lower still, as Si₃N₄'s was at 100 K.", "at_300_k_w_per_m_k": 0.561, "along_x_y_and_z_at_300_k_w_per_m_k": [0.546, 0.532, 0.607], "by_temperature_w_per_m_k": {"100 K": 0.336, "150 K": 0.43, "200 K": 0.49, "250 K": 0.531, "300 K": 0.561, "400 K": 0.602, "500 K": 0.626, "600 K": 0.64}}, "dielectric_response": {"method": "Perturbation theory in r²SCAN+rVV10 by our DFT code, on a shifted 2×2×2 mesh, with the ions' part from the harmonic modes at Γ. One soft mode can dominate that part in a cell.", "known_error": "These weren't themselves checked against measurements. In 356 oxide cells both constants were a median 2% above those of a method in VASP, whose static constant erred by about 25% against measured oxides. That one was 1.6 to 1.8 times too high for five of nine films with much La or Zr, and only 0.4 to 0.6 of the four highest measured constants, those of Nb₂O₅, SrTa₂O₆, LaLuO₃ and a bismuth borate.", "electronic_dielectric_constant": 3.19, "static_dielectric_constant": 9.8, "mean_born_charges_e": {"Ga": 3.04, "Ge": 3.4, "O": -1.77, "W": 4.56}}, "run_times": ["r²SCAN+rVV10 relaxation, perturbation theory with a field and Allen–Feldman sums in our DFT code (103 atoms): 678 s on 16 vCPUs (AMD EPYC)."]}